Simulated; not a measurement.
{"material": "amorphous As₄₆Sb₁₈Se₃₆", "family": "selector and phase-change alloys", "design": {"base": "As", "second": "Sb", "second_percent": 18, "third": "Se", "third_percent": 36, "fourth": null, "fourth_percent": 0}, "nominal_atomic_percent": {"As": 46.0, "Sb": 18.0, "Se": 36.0}, "method": "One cell of this glass, which learned potentials quenched from the melt and DFT then relaxed. One cell's values scatter about the glass's. The melts were cooled under a load, which was chosen to bring six trial glasses near their measured densities. So fast a quench leaves more disorder than a real glass has, and the composition may really crystallise or unmix. VASP then calculated the cells in r²SCAN+rVV10 at one k-point, without spin. A cell counts as relaxed if no force is over 0.15 eV/Å. A learned potential proposes how the ions follow a strain or a field, and directions in which it slides are pinned. That can leave one cell's modulus a fifth too high. The moduli are Voigt's averages, an upper bound. Neighbours are counted within 0.4 Å of the sum of their covalent radii but not across four-membered rings, and their means are over the atoms. The mean bond length averages each kind of bond's median. The formation energy is from the elements' crystals and molecules, whose runs had their own cutoff and k-meshes, with no correction. The electrons' responses are plain r²SCAN's. The spectrum is of independent electrons on a finer mesh, with the empty bands raised by HSE06's shift. Tauc's line is fitted where α is 100,000 to 400,000 per cm. The index is at 1550 nm, from that spectrum alone. The index leaves out the defects' absorption, below the Tauc gap or under 0.25 eV in r²SCAN. A nearly gapless cell's index can be a fifth from the others'.", "check_against_measurements": {"summary": "Against measurements on chalcogenide films and glasses, this method's mean error, and its root-mean-square error in a change, were: density 3% low and 4% (32 cases, and 1 with no value); Young's modulus 14% low and 20% (32 cases); index 7% high and 11% (18 cases); dielectric constant κ 4% high and 24% (8 cases, and 2 with no value); Tauc gap 22% low and 29% (27 cases). Over amorphous materials of all sorts, they were 1% high and 2% for 50 bond lengths, and 1% high and 13% for 53 coordination numbers. Between like materials the Tauc gap did no better than predicting no change. There were too few cases to judge dielectric constant κ. No formation energy or thermal conductivity was compared.", "properties": {"density": {"bar": "met", "least_change_taken_as_resolved": "10%"}, "Young's modulus": {"bar": "missed, with an error in a change of 20%, against a bar of 13% and 44% for predicting no change", "least_change_taken_as_resolved": "22%"}, "refractive index": {"bar": "missed, with an error in a change of 11%, against a bar of 3.5% and 22% for predicting no change", "least_change_taken_as_resolved": "13%"}, "mean bond length": {"bar": "missed, with an error in a change of 2.7% among films, against a bar of 2% and 22% for predicting no change", "least_change_taken_as_resolved": "4%"}, "mean coordination number": {"bar": "missed, with an error in a change of 13% (15% among films), against a bar of 10% and 69% for predicting no change", "least_change_taken_as_resolved": "17%"}}, "failed": {"Tauc gap, between like materials": "an error in a change of 29%, against a bar of 9% and 24% for predicting no change"}}, "atoms_in_the_cell": {"As": 46, "Sb": 18, "Se": 36}, "density_g_per_cm3": 4.926, "mean_coordination": 2.64, "mean_bond_length_angstrom": 2.542, "formation_energy_ev_per_atom": -0.016, "static_dielectric_constant": 17.846, "refractive_index": 3.541, "tauc_gap_ev": 0.983, "electronic_dielectric_constant": 11.013, "hse06_gap_between_levels_at_gamma_ev": 1.033, "failures": ["It gave no elastic constants. They came out unstable, which this method's noise can cause."], "structure_from_the_learned_potential": {"cubic_cell_side_angstrom": 14.125, "positions_angstrom": {"As": [[1.02, 13.838, 3.612], [11.613, 0.696, 2.796], [7.969, 10.571, 12.147], [5.928, 8.905, 11.402], [4.765, 11.652, 0.546], [9.714, 0.638, 7.864], [12.194, 12.785, 1.486], [13.934, 1.557, 2.527], [2.104, 4.719, 9.423], [9.653, 9.011, 11.209], [6.197, 13.353, 1.661], [4.273, 8.078, 2.194], [11.919, 4.088, 0.967], [13.096, 2.945, 9.666], [9.539, 11.174, 14.019], [9.575, 2.433, 9.563], [5.247, 12.276, 12.317], [7.302, 1.279, 12.699], [7.358, 0.954, 7.18], [13.925, 0.139, 0.476], [13.7, 11.891, 3.219], [10.511, 10.965, 9.964], [12.096, 6.306, 13.991], [11.136, 9.458, 13.146], [9.677, 9.688, 6.882], [2.392, 12.789, 0.473], [12.076, 12.061, 11.535], [11.058, 1.876, 6.164], [13.461, 7.018, 1.839], [8.698, 12.475, 10.756], [6.971, 10.56, 3.405], [2.908, 9.414, 13.221], [3.57, 1.557, 3.239], [10.891, 2.847, 13.201], [14.106, 0.333, 5.74], [1.021, 10.991, 13.647], [4.001, 10.462, 11.253], [0.849, 3.151, 8.005], [6.05, 9.618, 1.303], [9.008, 1.766, 0.366], [11.187, 3.923, 8.468], [0.752, 10.174, 1.876], [10.142, 13.175, 12.653], [10.18, 7.726, 0.624], [3.282, 13.866, 12.495], [11.644, 13.866, 5.07]], "Sb": [[8.576, 4.872, 12.626], [3.909, 4.223, 1.286], [2.218, 8.103, 5.284], [10.737, 6.192, 9.853], [12.632, 11.616, 7.909], [2.735, 0.107, 8.813], [8.506, 8.327, 3.786], [0.956, 3.725, 12.887], [9.234, 2.824, 4.435], [9.077, 12.509, 4.292], [13.868, 7.739, 8.085], [6.253, 13.06, 8.686], [10.179, 5.136, 2.714], [1.899, 7.616, 11.472], [2.835, 4.486, 5.184], [5.061, 7.078, 8.301], [5.395, 9.828, 5.484], [7.45, 3.66, 8.484]], "Se": [[10.627, 9.739, 4.637], [3.098, 10.383, 4.356], [5.527, 1.077, 0.248], [13.938, 8.934, 5.791], [12.348, 6.173, 3.771], [1.802, 6.106, 13.565], [13.793, 9.944, 9.542], [8.067, 3.885, 0.967], [2.681, 3.037, 11.068], [12.646, 9.293, 1.852], [12.737, 1.262, 12.843], [4.419, 6.824, 10.874], [8.268, 11.689, 6.574], [8.298, 4.551, 6.122], [4.625, 13.505, 3.485], [0.795, 12.527, 6.87], [7.476, 0.463, 4.849], [5.374, 6.33, 0.984], [8.118, 7.279, 13.566], [13.394, 4.784, 11.189], [1.828, 4.78, 2.724], [5.029, 0.873, 9.944], [5.39, 7.439, 4.293], [4.093, 12.514, 7.372], [11.344, 7.267, 7.547], [6.605, 9.522, 9.224], [4.058, 4.512, 8.072], [5.297, 3.276, 3.322], [6.501, 3.428, 11.904], [8.017, 8.021, 6.335], [12.546, 13.551, 9.674], [2.922, 1.856, 5.536], [0.363, 4.724, 6.239], [8.135, 5.973, 9.727], [1.779, 12.898, 10.88], [2.959, 8.547, 7.777]]}}, "structure_relaxed_by_dft": {"cubic_cell_side_angstrom": 14.192, "positions_angstrom": {"As": [[1.113, 13.795, 3.537], [11.921, 0.835, 2.402], [8.033, 10.604, 12.371], [6.049, 8.98, 11.701], [4.612, 11.507, 0.898], [9.723, 0.774, 7.433], [12.448, 12.903, 1.205], [0.144, 1.433, 2.209], [2.098, 4.649, 9.556], [9.679, 9.043, 11.358], [6.136, 13.283, 1.766], [4.413, 8.083, 2.298], [11.85, 4.084, 1.04], [13.125, 2.988, 9.719], [9.701, 11.196, 0.007], [9.531, 2.458, 9.277], [5.129, 12.204, 12.756], [7.23, 1.091, 13.02], [7.434, 1.051, 6.427], [14.172, 0.13, 0.057], [13.703, 11.982, 3.103], [10.496, 11.064, 10.117], [12.175, 6.297, 14.185], [11.264, 9.52, 13.223], [9.788, 9.77, 6.987], [1.991, 12.899, 0.359], [12.081, 12.277, 11.599], [11.146, 2.084, 5.852], [13.543, 6.933, 1.991], [8.616, 12.507, 10.881], [7.018, 10.64, 3.484], [2.873, 9.337, 13.486], [3.752, 1.503, 3.355], [10.491, 2.957, 13.495], [14.119, 0.391, 5.56], [0.883, 10.855, 13.672], [4.023, 10.384, 11.552], [0.85, 3.159, 8.063], [6.201, 9.636, 1.378], [8.744, 1.815, 0.695], [11.259, 3.954, 8.372], [0.735, 10.187, 1.893], [10.101, 13.255, 12.794], [10.31, 7.879, 0.693], [3.168, 13.824, 12.543], [11.722, 14.154, 4.715]], "Sb": [[8.523, 4.803, 12.645], [4.013, 4.236, 1.467], [2.293, 8.042, 5.586], [10.657, 6.119, 9.873], [12.554, 11.777, 7.983], [2.779, 0.08, 8.786], [8.475, 8.346, 3.951], [0.708, 3.634, 12.868], [9.129, 3.169, 4.433], [9.468, 12.285, 4.065], [13.885, 7.868, 8.316], [6.346, 13.326, 8.224], [10.19, 5.276, 2.741], [1.954, 7.519, 11.694], [2.997, 4.505, 5.32], [5.059, 7.11, 8.62], [5.418, 9.882, 5.56], [7.599, 3.87, 8.064]], "Se": [[10.752, 9.536, 4.785], [3.081, 10.268, 4.421], [5.324, 0.945, 0.396], [14.092, 8.911, 5.967], [12.431, 5.987, 3.899], [1.75, 5.923, 13.7], [13.822, 10.175, 9.61], [7.903, 4.028, 0.953], [2.554, 2.889, 11.188], [12.727, 9.219, 2.056], [12.043, 1.644, 12.445], [4.459, 6.742, 11.171], [8.642, 11.888, 6.455], [8.912, 5.094, 6.174], [4.833, 13.581, 3.786], [0.624, 12.654, 6.837], [8.082, 0.29, 4.187], [5.486, 6.336, 1.036], [8.327, 7.395, 13.685], [13.434, 4.923, 11.142], [2.031, 5.049, 2.9], [5.117, 0.797, 9.809], [5.521, 7.447, 4.422], [4.085, 12.614, 7.171], [11.424, 7.286, 7.646], [6.592, 9.623, 9.493], [4.124, 4.542, 8.3], [5.43, 3.273, 3.507], [6.608, 3.086, 11.894], [7.973, 8.223, 6.508], [12.295, 13.782, 9.691], [2.854, 1.857, 5.567], [0.545, 4.854, 6.37], [8.068, 6.015, 9.525], [1.867, 12.805, 10.781], [3.036, 8.668, 8.034]]}}, "run_times": ["melt and quench on a learned NEP in LAMMPS, and an anneal on PET-MAD-S 1.6, 6 runs (100 atoms): 1,048 to 1,310 s each on 4 vCPUs (AMD EPYC).", "r²SCAN+rVV10 relaxation in VASP, 6 runs (100 atoms): 766 to 1,375 s each on 16 vCPUs (AMD EPYC).", "r²SCAN response to a field in VASP, 3 runs (100 atoms): 1,735 to 6,197 s each on 16 vCPUs (AMD EPYC).", "r²SCAN+rVV10 force constants in VASP, 2 runs (100 atoms): 718 to 788 s each on 16 vCPUs (AMD EPYC).", "r²SCAN+rVV10 elastic constants in VASP, 5 runs (100 atoms): 767 to 1,532 s each on 16 vCPUs (AMD EPYC).", "HSE06 levels in VASP, 4 runs (100 atoms): 147 to 307 s each on 16 vCPUs (AMD EPYC, Intel Xeon).", "r²SCAN optical spectrum in VASP, 4 runs (100 atoms): 512 to 908 s each on 16 vCPUs (AMD EPYC).", "r²SCAN response to a field in VASP, with no result: 93 s on 16 vCPUs (AMD EPYC).", "r²SCAN+rVV10 elastic constants in VASP, with no result: 1,088 s on 16 vCPUs (AMD EPYC)."]}